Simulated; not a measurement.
{"formula": "CsRbEu2Sb2", "space_group": "P4mm", "property": "orbital make-up of the electronic states", "method": {"name": "r²SCAN+rVV10, with Löwdin's projections of the states", "program": "our DFT code", "known_error": "In our tests on 61 crystals, our DFT code and VASP agreed within 0.05 eV on a centre and 1 point on a share nine times in ten, but another choice of orbitals often changes a share by 10 to 60% of itself, and typically moves a centre by 0.1 eV, or by 0.3 for an early metal's d and 0.7 for a metal's p."}, "notes": ["Our DFT code projects the states on free atoms' orbitals, made orthogonal by Löwdin's method, and our own script averages over energy, so counts and shares are approximate.", "A shell's centre is the mean energy of the middle 80% of its filled states, over all its element's atoms, and its marks are the means around their 10% and 90% points. Its count includes its share of the bonds, so a formally empty shell has one too.", "Energies are from the valence-band top, and states are counted down to −12 eV, or −17 for Cs 5p, Rb 4p, Eu 5d, Sb 5s and Sb 5p. A shell may have gaps between its marks, so its centre is a mean and needn't be a level. Weight in a distant band can pull a mark far out, and the centre too.", "The shares of the highest filled and the lowest empty state are means over any states that are degenerate with them. Those within 0.3 eV can differ, since a flatter band nearby can outweigh that state.", "The rest of the states lies in shells that aren't named, such as most elements' outer s, or in no orbital, as between the atoms. Most metals' empty p shells aren't projected on, so their neighbours' counts and shares take in part of that weight.", "The empty d shell of Cs isn't projected on, so the other atoms' shares take in part of that weight.", "The d shell of Eu is wide enough to take in part of the neighbours' states, so its weight in the filled states can be too high.", "The remaining notes are on the crystal's structure and ground state.", "r²SCAN can make the volume of a compound of divalent Eu 5% too small.", "r²SCAN puts europium's filled 4f states too high, so the real gap may be much wider than r²SCAN's.", "With spin–orbit coupling a gap in r²SCAN+rVV10 is usually too narrow, so it needn't be nearer the real one than the gap without.", "r²SCAN+rVV10 can choose the wrong magnetic order, or give one to a crystal that really has none."], "caution": "The crystal's structure or ground state is in some doubt; see the notes after the results.", "structure": {"cell": {"a": 5.513, "c": 8.698}, "sites": [["Cs", "1a", 0, 0, 0], ["Rb", "1b", 0.5, 0.5, 0.2641], ["Eu", "2c", 0.5, 0, 0.6326], ["Sb", "1a", 0, 0, 0.434], ["Sb", "1b", 0.5, 0.5, 0.833]], "relaxed_in": "r²SCAN+rVV10", "starting_structure": "a calculated one from the Open Quantum Materials Database"}, "values": {"filled_shells": {"Cs 5p": {"electrons_per_atom": 5.9, "centre_eV": -10.27, "lower_mark_eV": -10.3, "upper_mark_eV": -10.1}, "Rb 4p": {"electrons_per_atom": 6.0, "centre_eV": -13.01, "lower_mark_eV": -13.0, "upper_mark_eV": -13.0}, "Eu 5d": {"electrons_per_atom": 1.4, "centre_eV": null, "lower_mark_eV": null, "upper_mark_eV": -1.3}, "Eu 4f": {"electrons_per_atom": 6.9, "centre_eV": -0.09, "lower_mark_eV": -0.2, "upper_mark_eV": 0.0}, "Sb 5s": {"electrons_per_atom": 1.6, "centre_eV": -8.62, "lower_mark_eV": -8.9, "upper_mark_eV": -8.5}, "Sb 5p": {"electrons_per_atom": 4.2, "centre_eV": -1.76, "lower_mark_eV": -2.6, "upper_mark_eV": -1.4}}, "shares_within_0.3_eV_of_the_valence_band_top_percent": {"Eu 4f": 98, "Eu 5d": 1, "Sb 5p": 1, "the rest": 1}, "shares_within_0.3_eV_of_the_conduction_band_bottom_percent": {"Eu 5d": 79, "Eu 4f": 3, "Sb 5p": 1, "Sb 5s": 1, "the rest": 15}, "shares_of_the_highest_filled_state_percent": {"Eu 4f": 96, "Sb 5p": 3, "Eu 5d": 1}, "shares_of_the_lowest_empty_state_percent": {"Eu 5d": 59, "Sb 5s": 2, "Eu 4f": 2, "Sb 5p": 1, "the rest": 37}, "other_spins_edge_below_the_valence_band_top_eV": 1.09, "other_spins_edge_above_the_conduction_band_bottom_eV": 0.46, "top_and_bottom_have_opposite_spins": false}, "ground_state": {"method": "r²SCAN+rVV10", "program": "our DFT code", "energy_above_hull_meV_per_atom": 19, "magnetic_order": "ferromagnetic", "kind_of_order_is_decided_in_this_method": false}, "notes_on_the_results": {"notes": ["Part of Eu 5d lies far down, among the s bands, which pull its lower mark down to −8.7 eV, and can pull its centre too, which comes out at −2.74 eV, so neither is given as a value.", "The highest energy at which Cs 5p holds most of the states is −10.14 eV, and the next band begins 1.10 eV above that. The highest energy at which Rb 4p holds most of the states is −12.99 eV, and the next band begins 2.60 eV above that.", "These states are calculated without spin–orbit coupling, which would split Cs 5p, Eu 4f, Rb 4p and Sb 5p, and could mix or swap the make-up of the band edges.", "The remaining notes are on the crystal's structure and ground state.", "The magnetic order is undecided, since the lowest states are too close to rank with confidence.", "The gap depends on the order: in r²SCAN+rVV10 and on the same k-points, another state, with opposed spins and no net moment, has a gap that is 0.09 eV wider."]}, "run_times": {"this_property": ["Our DFT code, r²SCAN+rVV10 single point with density of states (6 atoms, 144 k-points, 700-point k-mesh for the density of states, spin-polarised): 57 s on 16 vCPUs (Intel Xeon)."]}}